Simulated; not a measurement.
{"formula": "B4C", "space_group": "Cm", "property": "point defect", "of": {"defect": "C vacancy", "site": ["C", "2a", 0.1965, 0, 0.9945]}, "method": {"name": "r²SCAN supercell at one k-point, searched from several starting structures in PBEsol, corrected for its size, and set against HSE06's band edges, with the energies of the states that are stable or nearly so from a larger supercell of 315 atoms", "program": "VASP 6.6.1, with our DFT code for the band edges and the permittivity, and pydefect 0.10.1 for the correction", "known_error": "This sort of defect wasn't checked systematically, but donors' levels deeper than 0.1 eV were 0.4 eV from measured ones on average, and anion vacancies' 0.6 eV; formation energies were 0.5 eV off for Schottky and Frenkel pairs, nearly all in halides, and a like calculation of neutral oxygen vacancies was 0.8 eV off; those tests had no larger supercell."}, "notes": ["The remaining notes are on the crystal's structure and ground state.", "The gap in r²SCAN is typically 20 to 30% too narrow, by our tests."], "caution": "Some of these results are doubtful; see the notes after them.", "values": {"host_band_gap_eV": 3.8, "stable_charges": null, "transition_levels": [{"charges": "+2/0", "above_valence_band_eV": null, "below_conduction_band_eV": null}, {"charges": "0/-1", "above_valence_band_eV": null, "below_conduction_band_eV": null}, {"charges": "-1/-2", "above_valence_band_eV": 0.53, "below_conduction_band_eV": 3.27}], "formation_energy_with_fermi_level_at_valence_band_top_eV": {"+2": 2.97, "+1": 3.33, "0": null, "-1": 3.98, "-2": 4.51, "-3": 8.79}, "formation_energy_with_fermi_level_in_mid_gap_eV": 0.71, "growth_for_these_energies": {"favours_the_defect": "most", "chemical_potentials_from_elements_at_0_K_eV": {"C": -0.55}, "in_equilibrium_with": ["solid B₁₃C₂ from the Materials Project"]}, "opposite_growth": {"chemical_potentials_from_elements_at_0_K_eV": {"C": 0.0}, "in_equilibrium_with": ["elemental C"], "adds_to_formation_energy_eV": 0.55}, "unpaired_electrons": {"+2": 0, "0": 0, "-1": 1, "-2": 0}}, "structure": {"cell": {"a": 8.753, "b": 5.594, "c": 5.045, "beta": 118.8}, "sites": [["B", "2a", 0, 0, 0], ["B", "2a", 0.1853, 0, 0.6569], ["B", "2a", 0.3835, 0, 0.6313], ["B", "2a", 0.694, 0, 0.8085], ["B", "4b", 0.0249, 0.1625, 0.324], ["B", "4b", 0.1327, 0.2567, 0.1186], ["B", "4b", 0.251, 0.2543, 0.5142], ["B", "4b", 0.3567, 0.161, 0.3041], ["C", "2a", 0.1965, 0, 0.9945], ["C", "2a", 0.5729, 0, 0.9234], ["C", "2a", 0.8176, 0, 0.701]], "relaxed_in": "r²SCAN", "starting_structure": "a calculated one from the Alexandria database"}, "ground_state": {"method": "r²SCAN", "program": "our DFT code", "energy_above_hull_meV_per_atom": 0, "magnetic_order": "none"}, "notes_on_the_results": {"notes": ["Charges from +2 to −4 were calculated, in a supercell of 120 atoms whose images lie 10.1 Å apart. There, at one mean-value k-point, away from Γ, VASP relaxed 50 defect structures with PBEsol, and then, with r²SCAN, the best at each charge that the defect held. A relaxation stops, often at its first step in the second functional, once it is predicted to gain under 4 meV more in the first or 8 meV in the second, and that gain is counted. One that runs out of steps may have up to 50 meV left. The size correction (after Kumagai and Oba) uses a static permittivity of 7.3 to 8.2 by axis. Each of three sites of C had its own search through the charges. The numbers here are for the site C1, on which the defect costs least in r²SCAN, to within 0.1 eV, in mid-gap.", "Aligned by the mean electrostatic potential, HSE06's valence-band top lies 0.44 eV below r²SCAN's, and its conduction-band bottom 0.12 eV above r²SCAN's, whose gap is 3.24 eV with the supercell's settings. Unless it is said below, a deep level stays put while those edges move, so its depth changes by that edge's shift.", "With r²SCAN, VASP also relaxed the states that are stable or nearly so in a larger supercell, of 315 atoms whose images lie 13.3 Å apart, and corrected them likewise. That changed their energies by +0.03 eV at +2, +0.07 eV at +1, +0.07 eV at 0, +0.02 eV at −1 and −0.04 eV at −2. The results include those changes, while the structures, the relaxation that follows a capture and any other state's energy are the first cell's. Counting from the valence-band top, the first cell alone gave (+2/+1) at 0.32 eV; (+1/−1) at 0.35 eV; (−1/−2) at 0.58 eV. Not all of that is settled.", "At a charge of −1 the hole has a wide orbital made of the band's own states, so that hole's energy is counted from the valence-band top, and moves with it from r²SCAN to HSE06.", "At a charge of −1, with one unpaired electron, one B atom nearby moves 3.0 Å, into the empty site, and then has 6 B at 1.69 to 1.79 Å. At a charge of +2, its 6 nearest B (at first 1.66 to 1.76 Å away) move by 0.1 to 0.3 Å outwards. At a charge of −2, one B atom nearby moves 3.0 Å, into the empty site, and then has 6 B at 1.67 to 1.80 Å.", "The following capture's numbers are only for information, and aren't settled, since a carrier has a wide orbital, which so small a cell confines. At a charge of −1 the defect can capture an electron from the conduction-band bottom, which frees 3.27 eV. The atoms then move, by 0.5 amu^½ Å in mass-weighted distance, and give 0.20 eV to phonons, so the emission peaks at 3.08 eV. Of that relaxation, 0.04 eV is the correction for the cell's size, mostly for the ions' polarisation beyond it. The motion and its forces are only those within the cell. By the forces that set off that motion, the phonons' mean energy is 95 meV, and so the Huang–Rhys factor is 2.1. That makes the band 0.32 eV wide at half its height in the cold, and 0.33 eV at 300 K. The two states' parabolas cross 12.1 eV up, which is the classical barrier to capture without light. Any error in HSE06's gap passes into these energies.", "The levels on the other sites are only for information, and are from r²SCAN's energies in the first supercell, counted from HSE06's valence-band top. On C2 it costs 1.07 eV more in mid-gap, and has (+1/0) at 0.25 eV; (0/−1) at 1.40 eV; (−1/−2) at 2.44 eV. On C3 it costs 1.22 eV more in mid-gap, and has (+1/0) at 0.50 eV; (0/−1) at 1.46 eV; (−1/−2) at 2.44 eV. Another site is within 0.1 eV of the cheapest somewhere in the gap, and its acceptor and deepest levels may differ from the reported site's by over 0.25 eV, so the real crystal may have both sites' levels.", "The closed shell at a charge of 0 came out unstable beside a stable open one, from whose structure it wasn't started. So a lower form or spin of it may have been missed, and its energy and levels aren't settled. A separate search, for the crystal's doping limits or its neutral vacancies, which our DFT code relaxed from a learned potential's guesses, found this defect lower without the larger supercell, with a formation energy at the valence-band top of 2.06 eV at a charge of +2, 1.90 eV at +1, 2.35 eV at 0 and 3.71 eV at −1, though perhaps on another site. So a stable charge or a level may be missing or wrong here.", "These numbers aren't settled, and are only for information. The charges that came out stable are +2, −1 and −2. With the Fermi level at the valence-band top, the formation energy came out at 3.92 eV at a charge of 0. Counted from the valence-band top, the runs put the level (+2/−1) at 0.34 eV.", "With the Fermi level at the valence-band top, the formation energy is 13.88 eV at a charge of −4. By these runs that charge is never stable, and in a larger cell the defect may not keep it.", "With the Fermi level less than 1.55 eV below the conduction-band bottom its energy is below zero, so it would form until it had pushed the Fermi level back.", "The size correction reaches 2.5 eV in the first supercell, so the energy at a charge of −3 is less sure. Its structure at a charge of 0 isn't described here, and may differ by bonds that are broken or made. At a charge of −1 and −2 it has in effect become B on C's site beside a vacancy of B. No barrier to that change was calculated, so a plain vacancy may persist, with other levels. Only the nearest neighbours are listed, so longer bonds may be left out. An element's sites are numbered in the order in which the structure lists them. HSE06 often makes so wide a gap too narrow, by a few tenths of an eV or, in the widest, by over 2 eV, so levels may lie further from one edge or both than is given, and one just inside the true gap may be missed. The edges' error also passes into the formation energies of charged states, and of those with a shallow or localised carrier."]}, "run_times": {"this_property": ["Our DFT code, r²SCAN single point (15 atoms, 80 k-points): 5 s on 4 vCPUs (AMD EPYC).", "Our DFT code, HSE06 single point with band energies (15 atoms, 60 k-points, bands at 4 k-points): 23 s on 16 vCPUs (AMD EPYC).", "Our DFT code, r²SCAN single point with band energies (15 atoms, 180 k-points, bands at 4 k-points): 7 s on 4 vCPUs (AMD EPYC).", "Our DFT code, r²SCAN DFPT Γ-point phonons, permittivity and Born charges with their ground state (15 atoms, 80 k-points, 80-point k-mesh for the density and further k-points of its own for the field's response): 17 s on 16 vCPUs (AMD EPYC).", "pydefect, finite-size charge corrections, 61 runs: 2 to 4 s each on 4 vCPUs, summing to 2.5 min.", "Its runs, timed or not, include those on the perfect crystal, and any on an element, but not those behind its hull of competing phases."]}}